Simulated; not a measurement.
{"formula": "La5ScAg4", "space_group": "P4/mmm", "property": "electric field gradients and quadrupole couplings", "method": {"name": "r²SCAN", "program": "dft", "known_error": "In our tests on 74 crystals, 83 quadrupole couplings of various elements lay typically 10% from the measured ones, and within 25% four times in five, though small ones can be far off."}, "notes": ["The gradients are for atoms at rest. Vzz is the tensor's principal value of largest size. A coupling is the size of eQVzz/h, for the isotope's tabulated quadrupole moment Q (Stone, IAEA, INDC(NDS)-0833, 2021). A site's number counts its element's sites in the structure's order."], "structure": {"cell": {"a": 3.823, "c": 19.493}, "sites": [["La", "1a", 0, 0, 0], ["La", "2g", 0, 0, 0.1948], ["La", "2g", 0, 0, 0.3891], ["Sc", "1d", 0.5, 0.5, 0.5], ["Ag", "2h", 0.5, 0.5, 0.0966], ["Ag", "2h", 0.5, 0.5, 0.2968]], "relaxed_in": "r²SCAN", "starting_structure": "a calculated one from the Alexandria database"}, "values": {"sites": {"La1": {"Vzz_1e21_V_per_m2": 0.91, "asymmetry": 0.0, "isotope": "139La", "quadrupole_coupling_size_MHz": 4.53, "highest_NQR_line_MHz": 0.97}, "La2": {"Vzz_1e21_V_per_m2": -0.16, "asymmetry": 0.0, "isotope": "139La", "quadrupole_coupling_size_MHz": 0.783, "highest_NQR_line_MHz": 0.168}, "La3": {"Vzz_1e21_V_per_m2": -2.32, "asymmetry": 0.0, "isotope": "139La", "quadrupole_coupling_size_MHz": 11.5, "highest_NQR_line_MHz": 2.47}, "Sc": {"Vzz_1e21_V_per_m2": 3.3, "asymmetry": 0.0, "Vzz_axis": "along c", "isotope": "45Sc", "quadrupole_coupling_size_MHz": 17.6, "highest_NQR_line_MHz": 3.76}, "Ag1": {"Vzz_1e21_V_per_m2": 0.06, "asymmetry": 0.0}, "Ag2": {"Vzz_1e21_V_per_m2": -4.45, "asymmetry": 0.0}}}, "ground_state": {"method": "r²SCAN", "program": "dft", "energy_above_hull_meV_per_atom": 32, "magnetic_order": "none"}, "notes_on_the_results": {"notes": ["At La1, La2, La3, Ag1 and Ag2, a coarser mesh of k-points may change the gradient by up to a quarter, or by 0.04 × 10²¹ V/m² where it is small."]}, "run_times": {"this_property": ["r²SCAN single point with electric field gradients, 2 runs (10 atoms): 13 s (676 k-points) and 20 s (1,350 k-points) on 16 vCPUs (AMD EPYC)."]}}